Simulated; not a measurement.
{"formula": "Sr2YPt4Ge3", "space_group": "P-4m2", "property": "Bader charges", "method": {"name": "r²SCAN, with Bader's analysis of the density", "program": "our DFT code", "known_error": "In our tests on over 100 crystals, our DFT code's and VASP's mean charges of an element differed by 0.01 e in the median, and by about 0.3 e at most, in perchlorates, where our DFT code's match a calculation with all the electrons."}, "notes": ["Sites are numbered by element in the order of the structure's list, and are given only where an element's atoms differ by 0.05 e or more.", "A Bader charge is not an oxidation state: in a salt it's usually smaller, and in an alloy it also counts how the atoms share the space.", "Our own script averages the atoms' charges, and gives any maximum of the density on a bond between two like atoms of a non-metal or metalloid to those atoms.", "Electrons between the atoms, as in an electride, count as an atom's unless the density has a maximum there.", "The values leave out spin–orbit coupling."], "values": {"mean_charges_e": {"Sr": 1.41, "Y": 1.65, "Pt": -1.17, "Ge": 0.07}, "charges_of_unlike_sites_e": {"Pt1": -0.85, "Pt2": -0.89, "Pt3": -1.48, "Ge1": -0.43, "Ge2": 0.32}, "mean_basin_volumes_Å3": {"Sr": 18.1, "Y": 15.4, "Pt": 26.0, "Ge": 18.4}}, "structure": {"cell": {"a": 4.384, "c": 10.962}, "sites": [["Sr", "2g", 0, 0.5, 0.2693], ["Y", "1a", 0, 0, 0], ["Pt", "1c", 0.5, 0.5, 0.5], ["Pt", "1d", 0, 0, 0.5], ["Pt", "2g", 0, 0.5, 0.843], ["Ge", "1b", 0.5, 0.5, 0], ["Ge", "2g", 0, 0.5, 0.6177]], "relaxed_in": "r²SCAN", "starting_structure": "a calculated one from the Alexandria database"}, "ground_state": {"method": "r²SCAN", "program": "our DFT code", "energy_above_hull_meV_per_atom": 109, "magnetic_order": "none"}, "run_times": {"this_property": ["Our DFT code, r²SCAN single point with Bader charges (10 atoms, 384 k-points): 27 s on 4 vCPUs (AMD EPYC)."]}}